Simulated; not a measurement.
{"formula": "MgTeO4", "space_group": "Cmmm", "property": "Bader charges", "method": {"name": "r²SCAN, with Bader's analysis of the density", "program": "our DFT code", "known_error": "In our tests on over 100 crystals, our DFT code's and VASP's mean charges of an element differed by 0.01 e in the median, and by about 0.3 e at most, in perchlorates, where our DFT code's match a calculation with all the electrons."}, "notes": ["Sites are numbered by element in the order of the structure's list, and are given only where an element's atoms differ by 0.05 e or more.", "A Bader charge is not an oxidation state: in a salt it's usually smaller, and in an alloy it also counts how the atoms share the space.", "Our own script averages the atoms' charges, and gives any maximum of the density on a bond between two like atoms of a non-metal or metalloid to those atoms.", "The values leave out spin–orbit coupling.", "The remaining notes are on the crystal's structure and ground state.", "The gap in r²SCAN is typically 20 to 30% too narrow, by our tests."], "structure": {"cell": {"a": 6.344, "b": 6.847, "c": 3.07}, "sites": [["Mg", "2a", 0, 0, 0], ["Te", "2c", 0.5, 0, 0.5], ["O", "4h", 0.2078, 0, 0.5], ["O", "4i", 0, 0.3139, 0]], "relaxed_in": "r²SCAN", "starting_structure": "a calculated one from the Open Quantum Materials Database"}, "values": {"mean_charges_e": {"Mg": 1.77, "Te": 3.42, "O": -1.3}, "charges_of_unlike_sites_e": {"O1": -1.34, "O2": -1.26}, "mean_basin_volumes_Å3": {"Mg": 4.6, "Te": 8.8, "O": 13.3}}, "ground_state": {"method": "r²SCAN", "program": "our DFT code", "energy_above_hull_meV_per_atom": 21, "magnetic_order": "none"}, "notes_on_the_results": {"notes": ["The remaining notes are on the crystal's structure and ground state.", "The crystal lies 21 meV per atom above another structure of this formula, one from the Materials Project in space group P2/c."]}, "run_times": {"this_property": ["Our DFT code, r²SCAN single point with Bader charges (6 atoms, 576 k-points): 7 s on 4 vCPUs (AMD EPYC)."]}}